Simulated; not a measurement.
{"formula": "Ti2Rh6B", "space_group": "Fm-3m", "property": "electric field gradients and quadrupole couplings", "method": {"name": "r²SCAN", "program": "dft", "known_error": "In our tests on 74 crystals, 83 quadrupole couplings of various elements lay typically 10% from the measured ones, and within 25% four times in five, though small ones can be far off."}, "notes": ["The gradients are for atoms at rest. Vzz is the tensor's principal value of largest size."], "structure": {"cell": {"a": 7.835}, "sites": [["Ti", "8c", 0.25, 0.25, 0.25], ["Rh", "24e", 0.2582, 0, 0], ["B", "4a", 0, 0, 0]], "relaxed_in": "r²SCAN", "starting_structure": "a calculated one from the Materials Project"}, "values": {"sites": {"Ti": {"Vzz_1e21_V_per_m2": 0.0}, "Rh": {"Vzz_1e21_V_per_m2": -3.06, "asymmetry": 0.0, "Vzz_axis": "along ⟨100⟩ (towards a neighbouring B)"}, "B": {"Vzz_1e21_V_per_m2": 0.0}}}, "ground_state": {"method": "r²SCAN", "program": "dft", "energy_above_hull_meV_per_atom": 0, "magnetic_order": "none"}, "notes_on_the_results": {"notes": ["By Löwdin's projections, Rh's d orbitals hold 8.24 electrons, and dxy + dx²−y² − (dxz + dyz)/2 − dz² is +0.17, with z along the axis of Vzz. These counts move charge from anions to cations, so they compare only between sites with like neighbours, and to about 0.03 electron. A positive imbalance makes Vzz more positive, but uneven p orbitals, which aren't counted, often outweigh it."]}, "run_times": {"this_property": ["r²SCAN single point with electric field gradients, 2 runs (9 atoms): 9 s (12×12×12 k-mesh) and 13 s (15×15×15 k-mesh) on 4 vCPUs (AMD EPYC).", "r²SCAN single point (9 atoms, 9×9×9 k-mesh): 13 s on 4 vCPUs (AMD EPYC).", "Together these used 2.3 vCPU-minutes."]}}